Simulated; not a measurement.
{"formula": "LaAu2In", "space_group": "Fm-3m", "property": "plasma frequency and Fermi velocity", "method": {"name": "r²SCAN", "program": "The DFT code and BoltzTraP2 26.3.1", "known_error": "In our tests on 28 metals, its plasma frequencies missed the measured ones by 13% in the median and were mostly too high, most of all in the magnets Fe and FeSn, at 1.7 and 2.6 times the measured."}, "notes": ["BoltzTraP2 interpolated the bands from 1240 irreducible k-points. The sums over the Fermi surface are at 300 K, without spin–orbit coupling. The plasma frequency is Drude's, unscreened. All electrons are taken to have one mean free path λ, which isn't calculated. Correlations that make electrons heavier are left out."], "structure": {"cell": {"a": 7.201}, "sites": [["La", "4a", 0, 0, 0], ["Au", "8c", 0.25, 0.25, 0.25], ["In", "4b", 0.5, 0.5, 0.5]], "relaxed_in": "r²SCAN", "starting_structure": "a calculated one from the Open Quantum Materials Database"}, "values": {"plasma_frequency_eV": 5.83, "rms_fermi_velocity_1e5_m_per_s": 8.35, "resistivity_times_mean_free_path_1e-16_ohm_m2": 12.6}, "ground_state": {"method": "r²SCAN", "program": "dft", "energy_above_hull_meV_per_atom": 21, "magnetic_order": "none"}, "notes_on_the_results": {"notes": ["On their own k-mesh, these sums have 0.44 states per eV and atom at the Fermi level.", "The remaining notes are on the crystal's structure and ground state.", "Another structure of this formula, one from OQMD in space group P6_3/mmc, lies 9 meV per atom below the crystal."]}, "run_times": {"this_property": ["r²SCAN single point with band energies, 8 runs (4 atoms, 8×8×8 k-mesh): from 5 s (bands at 35 k-points) to 20 s (bands at 320 k-points) on 4 vCPUs (Intel Xeon), summing to 1.8 min.", "r²SCAN single point with band energies (4 atoms, 8×8×8 k-mesh, bands at 1,240 k-points): 11 s on 16 vCPUs (Intel Xeon).", "BoltzTraP2, band interpolation and Boltzmann transport, 5 runs (4 atoms, 4 bands): from 9 s (35 irreducible k-points) to 25 s (1,240 irreducible k-points) on 4 vCPUs (Intel Xeon), summing to 67 s.", "Together these used 15 vCPU-minutes."]}}